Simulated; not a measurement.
{"formula": "C12H14N2O4SZn", "space_group": "P-1", "property": "orbital make-up of the electronic states", "method": {"name": "r²SCAN+rVV10, with Löwdin's projections of the states", "program": "our DFT code", "known_error": "In our tests on 61 crystals, our DFT code and VASP agreed within 0.05 eV on a centre and 1 point on a share nine times in ten, but another choice of orbitals often changes a share by 10 to 60% of itself, and typically moves a centre by 0.1 eV, or by 0.3 for an early metal's d and 0.7 for a metal's p."}, "notes": ["Our DFT code projects the states on free atoms' orbitals, made orthogonal by Löwdin's method, and our own script averages over energy, so counts and shares are approximate.", "A shell's centre is the mean energy of the middle 80% of its filled states, over all its element's atoms, and its marks are the means around their 10% and 90% points. Its count includes its share of the bonds, so a formally empty shell has one too.", "What a shell has below the lowest energy that is counted, as in the 2s bands of N, O and F, is left out, so its count can be short.", "In our tests against measurement (in arXiv:1505.05245 and arXiv:2007.11150), r²SCAN put the d states of Zn and Cd 1.6 to 3.2 eV too high.", "Energies are from the valence-band top, and states are counted down to −12 eV, or −17 for Zn 3d. A shell may have gaps between its marks, so its centre is a mean and needn't be a level. Weight in a distant band can pull a mark far out, and the centre too.", "The shares of the highest filled and the lowest empty state are means over any states that are degenerate with them. Those within 0.3 eV can differ, since a flatter band nearby can outweigh that state.", "The rest of the states lies in shells that aren't named, such as most elements' outer s, or in no orbital, as between the atoms. Most metals' empty p shells aren't projected on, so their neighbours' counts and shares take in part of that weight.", "The remaining notes are on the crystal's structure and ground state.", "In a crystal of molecules, the gap in r²SCAN+rVV10 was typically 35 to 45% narrower than by G₀W₀ in our tests."], "structure": {"cell": {"a": 7.171, "b": 9.531, "c": 10.947, "alpha": 114.02, "beta": 96.45, "gamma": 105.31}, "sites": [["N", "2i", 0.0878, 0.3287, 0.3817], ["N", "2i", 0.2506, 0.4581, 0.6488], ["H", "2i", 0.0223, 0.7426, 0.9484], ["H", "2i", 0.1047, 0.8698, 0.7926], ["H", "2i", 0.1459, 0.6286, 0.1234], ["H", "2i", 0.1652, 0.1421, 0.7772], ["H", "2i", 0.2756, 0.0303, 0.009], ["H", "2i", 0.2285, 0.0268, 0.1649], ["H", "2i", 0.2301, 0.4698, 0.0231], ["H", "2i", 0.2711, 0.4317, 0.8255], ["H", "2i", 0.3065, 0.0563, 0.7196], ["H", "2i", 0.3982, 0.649, 0.1692], ["H", "2i", 0.394, 0.6782, 0.4046], ["H", "2i", 0.4233, 0.9655, 0.1022], ["H", "2i", 0.481, 0.7912, 0.6147], ["H", "2i", 0.5123, 0.7167, 0.9761], ["Zn", "2i", 0.0724, 0.2241, 0.5162], ["C", "2i", 0.0026, 0.2525, 0.2464], ["C", "2i", 0.0495, 0.324, 0.1612], ["C", "2i", 0.1918, 0.4802, 0.2167], ["C", "2i", 0.2232, 0.4802, 0.438], ["C", "2i", 0.2464, 0.561, 0.1279], ["C", "2i", 0.2798, 0.5584, 0.3581], ["C", "2i", 0.3078, 0.5551, 0.5884], ["C", "2i", 0.3219, 0.5169, 0.7842], ["C", "2i", 0.344, 0.0517, 0.1119], ["C", "2i", 0.4375, 0.7148, 0.6645], ["C", "2i", 0.4542, 0.6744, 0.8665], ["C", "2i", 0.4857, 0.2232, 0.194], ["O", "2i", 0.03, 0.826, 0.3174], ["O", "2i", 0.2225, 0.8955, 0.5362], ["O", "2i", 0.261, 0.1089, 0.4602], ["O", "2i", 0.2862, 0.1245, 0.8082], ["S", "2i", 0.2421, 0.9292, 0.4099]], "relaxed_in": "r²SCAN+rVV10", "starting_structure": "a measured one from the Crystallography Open Database"}, "values": {"filled_shells": {"N 2p": {"electrons_per_atom": 3.5, "centre_eV": -4.83, "lower_mark_eV": -9.3, "upper_mark_eV": -1.7}, "H 1s": {"electrons_per_atom": 0.6, "centre_eV": -5.8, "lower_mark_eV": -9.2, "upper_mark_eV": -3.4}, "Zn 3d": {"electrons_per_atom": 9.9, "centre_eV": -4.9, "lower_mark_eV": -6.2, "upper_mark_eV": -3.1}, "C 2p": {"electrons_per_atom": 2.7, "centre_eV": -5.21, "lower_mark_eV": -9.1, "upper_mark_eV": -1.9}, "O 2p": {"electrons_per_atom": 5.0, "centre_eV": -3.5, "lower_mark_eV": -7.4, "upper_mark_eV": -1.0}, "S 3p": {"electrons_per_atom": 2.1, "centre_eV": -5.04, "lower_mark_eV": -7.4, "upper_mark_eV": -0.5}}, "shares_within_0.3_eV_of_the_valence_band_top_percent": {"O 2p": 58, "S 3p": 19, "Zn 3d": 3, "C 2p": 1, "the rest": 18}, "shares_within_0.3_eV_of_the_conduction_band_bottom_percent": {"C 2p": 70, "N 2p": 23, "H 1s": 2, "the rest": 4}, "shares_of_the_highest_filled_state_percent": {"O 2p": 58, "S 3p": 19, "Zn 3d": 3, "C 2p": 1, "the rest": 18}, "shares_of_the_lowest_empty_state_percent": {"C 2p": 75, "N 2p": 18, "H 1s": 1, "the rest": 5}}, "ground_state": {"method": "r²SCAN+rVV10", "program": "our DFT code", "energy_above_hull_meV_per_atom": 181, "magnetic_order": "none"}, "notes_on_the_results": {"notes": ["The remaining notes are on the crystal's structure and ground state.", "Its volume ends 6% smaller than in the measured structure from which it began. The calculation leaves out thermal and zero-point expansion."]}, "run_times": {"this_property": ["Our DFT code, r²SCAN+rVV10 single point with density of states (68 atoms, 36 k-points, 378-point k-mesh for the density of states): 3.9 min on 16 vCPUs (Intel Xeon)."]}}